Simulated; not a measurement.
{"material": "amorphous SiO₂/largely crystalline HfO₂ with an oxide layer of Li, at 3.6×10¹⁴ cations/cm²", "family": "thinner and thicker dipole layers between amorphous silica and largely crystalline hafnia", "design": {"dopant": "Li", "codopant": null, "share": 50, "cations": 4}, "added_cations_1e14_per_cm2": {"Li": 3.63}, "method": "Learned potentials made this structure. NEP89 quenched the two films, and PET-MAD relaxed them, and then, with every mass set to 25 u, melted the middle of the stack at 5000 K, held it at 3200 K for 4.5 ps, cooled it to 1400 K in 9 ps and then to 100 K, and relaxed it. r²SCAN at 500 eV (PAW, Γ point, dipole correction) then relaxed it for up to 12 steps, towards 0.12 eV/Å. Atoms tagged 0 stayed where the potentials put them, and those tagged 2 moved as one body. The undoped stacks' and crystalline oxides' values were calculated beforehand in the DFT code, with the same PAW files. A threshold shift is the vacuum step of a blank, which is the same stack with a layer of HfO₂, less this stack's. The blank's layer has as many cations as this one. What HSE06 adds to the blank is taken from a blank with eight. No cell was tested for whether bonds still join the silica to the hafnia.", "check_against_measurements": "At this dose the method failed its check. With La, Al and Y, mean shifts from the blank were 0.165 V off, where predicting no shift gives 0.166, though the three came out in the measured order. From the stack with no layer, which wasn't the check's zero, they were 0.05 V off. The measured values were interpolated or scaled from other doses, and the other elements and quantities are unchecked at this one. No measured shift was compared for Li.", "limits": "There is no silicon channel, gate metal or fixed charge, and the layer was put at the interface by hand. The potentials have no explicit long-range electrostatics. PET-MAD's energies favour large dipoles more than r²SCAN's do, so it probably exaggerates differences between layers. The slab's free faces can set its gap. The melt's height is fixed by an assumed volume for each oxide, which the added thickness mostly repeats.", "note": "This is one small glass. Its step scatters from glass to glass by 0.6 to 1.2 V, depending on the layer, so only the mean of many is a prediction. A state's shares are as the DFT code divides it among the atoms, and another division would give other shares.", "zero_of_the_shifts": "The blank only adds HfO₂ to HfO₂, which should shift nothing, yet its vacuum step lies 0.21 ± 0.05 V from that of the stack with no layer, for an unknown cause. So the zero of these shifts is unsure by about that much, and those from the blank were mostly more negative than the measured ones.", "threshold_shift_of_all_cells_V": {"mean": -0.721, "standard_error": 0.085, "cells": 127, "mean_from_the_stack_with_no_layer": -0.509}, "r2SCAN": {"vacuum_step_hafnia_less_silica_eV": -1.124, "slab_gap_eV": 4.517, "highest_filled_state_shares": {"O": 0.94, "Si": 0.03, "Hf": 0.01, "Li": 0.02}, "lowest_empty_state_shares": {"O": 0.4, "Si": 0.0, "Hf": 0.6, "Li": 0.0}, "threshold_shift_V": -0.386, "largest_force_left_eV_per_angstrom": 0.091, "dopants": {"Li": {"effective_coordination_number": 3.15, "oxygen_bond_angstrom": 1.954, "share_of_its_oxygens_on_Si": 0.46, "share_of_its_oxygens_on_Hf": 0.54}}, "Si_O_Si_bridges": 43, "oxygens_on_one_Si": 10, "O_O_bonds": 0}, "structure_from_the_learned_potentials": {"cell_angstrom": [10.5, 10.5, 27.0], "elements": "O O O O O O Si O Si Si Si O O O O O Si Si Si O O O O O O Si Si Si O O O Si O O O O Si O O O O Si O O O O Si Si O O Si Si O O Si O O O O O Si Si Si Si O O O Si O O O Si O O Hf O O Hf O Hf O O O Hf O Hf O O O O Hf O Hf Hf Hf Hf O O O O O O Hf O O O Hf O Hf O O O O Hf O O Hf Hf O O O Hf O O Hf O Hf O O O Hf Hf O O O Hf Hf O O O O Hf O O Li O Li Li O Li", "tags": "101110011011010001010010011000100001011110010000100011110011111001010101211122122221221112212111211211222111121122221212211221122111221221112221111111", "positions_angstrom": [[8.261, 2.177, 10.372], [5.072, 6.774, 6.524], [5.865, 5.81, 9.847], [8.044, 4.196, 11.805], [0.291, 8.061, 11.979], [7.881, 7.636, 6.187], [1.552, 8.604, 6.529], [6.386, 8.413, 10.82], [4.232, 5.793, 9.825], [4.148, 9.952, 6.362], [7.235, 9.801, 10.962], [3.773, 7.269, 10.164], [2.979, 3.093, 6.431], [2.824, 1.018, 12.821], [3.766, 5.393, 8.254], [9.77, 1.144, 8.618], [4.413, 2.364, 6.663], [5.796, 10.474, 13.233], [8.202, 1.289, 9.022], [3.796, 4.746, 11.027], [1.189, 4.68, 8.013], [5.832, 3.13, 6.355], [0.696, 2.077, 14.439], [2.469, 7.542, 7.394], [9.342, 5.638, 5.466], [0.888, 6.614, 11.652], [3.441, 10.479, 11.796], [9.357, 4.074, 5.912], [6.7, 7.83, 8.378], [0.802, 9.751, 7.393], [1.098, 6.562, 9.986], [0.252, 5.694, 8.874], [4.373, 0.968, 5.814], [9.897, 6.681, 7.873], [2.63, 5.498, 5.931], [8.169, 6.619, 10.472], [3.447, 0.871, 8.816], [8.337, 1.66, 13.089], [0.516, 9.738, 9.879], [0.286, 0.184, 12.461], [10.146, 5.685, 12.033], [7.42, 2.819, 6.634], [1.883, 1.278, 8.632], [2.158, 3.728, 12.847], [0.444, 3.66, 5.824], [4.423, 2.023, 8.251], [1.805, 4.212, 6.556], [0.62, 0.262, 8.632], [6.322, 0.413, 11.74], [3.784, 10.035, 7.954], [9.432, 7.019, 6.333], [6.34, 7.835, 6.801], [4.491, 9.578, 12.694], [9.731, 4.754, 9.704], [6.759, 7.155, 9.861], [2.291, 6.316, 12.435], [8.34, 2.939, 5.226], [7.462, 1.465, 7.568], [10.284, 2.986, 12.13], [3.825, 0.595, 10.361], [0.683, 3.392, 13.432], [8.93, 5.299, 11.019], [3.224, 4.899, 12.567], [3.541, 6.37, 6.979], [8.438, 3.956, 7.31], [7.562, 10.369, 9.483], [2.795, 9.296, 5.656], [8.698, 2.678, 11.879], [5.598, 9.187, 6.236], [8.578, 9.553, 11.818], [0.24, 7.899, 5.79], [0.698, 9.516, 11.465], [7.694, 3.206, 19.755], [3.394, 3.296, 15.902], [2.768, 6.722, 17.606], [9.37, 6.765, 16.239], [7.693, 10.207, 19.756], [3.855, 1.452, 20.253], [8.692, 3.335, 15.998], [1.19, 6.701, 21.348], [7.737, 1.454, 21.713], [10.222, 6.703, 19.954], [10.221, 3.203, 19.956], [7.544, 3.321, 17.517], [2.484, 4.952, 21.724], [1.19, 3.201, 21.348], [1.397, 5.322, 17.207], [3.692, 8.544, 18.159], [8.381, 1.484, 18.051], [7.737, 4.954, 21.711], [6.444, 3.201, 21.342], [0.544, 2.987, 17.115], [9.107, 4.952, 20.24], [2.344, 3.391, 17.635], [4.597, 1.486, 16.002], [2.373, 10.097, 17.613], [0.044, 1.452, 21.768], [8.608, 10.117, 15.906], [0.12, 9.452, 14.558], [5.298, 1.451, 21.774], [5.272, 1.157, 14.18], [6.942, 9.619, 13.941], [1.19, 10.201, 21.349], [0.043, 4.953, 21.77], [2.444, 6.705, 19.767], [6.577, 5.368, 16.76], [10.157, 4.685, 16.283], [8.857, 4.901, 18.13], [1.552, 0.4, 14.202], [10.22, 10.201, 19.957], [0.226, 4.583, 14.412], [2.347, 9.306, 11.506], [4.968, 10.202, 19.961], [6.444, 6.7, 21.342], [2.485, 1.455, 21.725], [5.297, 8.45, 21.773], [4.795, 4.836, 15.78], [9.107, 1.452, 20.241], [1.524, 8.182, 16.926], [2.442, 3.206, 19.765], [7.695, 6.706, 19.755], [7.811, 6.724, 17.576], [4.061, 6.646, 16.11], [2.485, 8.454, 21.722], [3.856, 8.451, 20.251], [9.006, 8.553, 18.142], [7.471, 10.103, 17.572], [5.297, 4.951, 21.773], [7.736, 8.453, 21.71], [5.705, 0.231, 17.0], [10.168, 8.757, 16.424], [8.826, 10.317, 13.662], [0.043, 8.45, 21.77], [4.968, 3.202, 19.961], [6.61, 8.249, 17.348], [6.444, 10.2, 21.343], [9.108, 8.452, 20.24], [5.818, 3.01, 16.528], [3.326, 1.478, 17.978], [2.963, 0.101, 15.692], [4.969, 6.701, 19.959], [3.855, 4.951, 20.252], [2.442, 10.208, 19.766], [3.784, 4.902, 18.11], [2.392, 8.038, 9.376], [0.524, 0.004, 17.196], [4.971, 8.387, 16.673], [3.751, 7.84, 11.912], [4.321, 5.007, 13.766], [9.896, 1.56, 16.758]]}, "structure_after_r2SCAN": {"cell_angstrom": [10.5, 10.5, 27.0], "elements": "O O O O O O Si O Si Si Si O O O O O Si Si Si O O O O O O Si Si Si O O O Si O O O O Si O O O O Si O O O O Si Si O O Si Si O O Si O O O O O Si Si Si Si O O O Si O O O Si O O Hf O O Hf O Hf O O O Hf O Hf O O O O Hf O Hf Hf Hf Hf O O O O O O Hf O O O Hf O Hf O O O O Hf O O Hf Hf O O O Hf O O Hf O Hf O O O Hf Hf O O O Hf Hf O O O O Hf O O Li O Li Li O Li", "tags": "101110011011010001010010011000100001011110010000100011110011111001010101211122122221221112212111211211222111121122221212211221122111221221112221111111", "positions_angstrom": [[8.214, 2.253, 10.306], [5.072, 6.774, 6.524], [5.803, 5.865, 9.896], [7.914, 4.316, 11.698], [0.16, 8.163, 11.948], [7.881, 7.636, 6.187], [1.552, 8.604, 6.529], [6.266, 8.471, 10.807], [4.173, 5.862, 9.818], [4.148, 9.952, 6.362], [7.127, 9.852, 10.942], [3.717, 7.351, 10.11], [2.979, 3.093, 6.431], [2.645, 1.204, 12.761], [3.766, 5.393, 8.254], [9.77, 1.144, 8.618], [4.413, 2.364, 6.663], [5.678, 10.701, 13.174], [8.202, 1.289, 9.022], [3.666, 4.837, 10.996], [1.189, 4.68, 8.013], [5.832, 3.13, 6.355], [0.499, 2.295, 14.38], [2.469, 7.542, 7.394], [9.342, 5.638, 5.466], [0.778, 6.73, 11.622], [3.304, 10.611, 11.823], [9.357, 4.074, 5.912], [6.7, 7.83, 8.378], [0.802, 9.751, 7.393], [1.046, 6.615, 9.971], [0.252, 5.694, 8.874], [4.373, 0.968, 5.814], [9.897, 6.681, 7.873], [2.63, 5.498, 5.931], [8.129, 6.727, 10.426], [3.447, 0.871, 8.816], [8.176, 1.845, 13.01], [0.52, 9.722, 9.855], [0.15, 0.363, 12.334], [10.046, 5.789, 11.981], [7.42, 2.819, 6.634], [1.883, 1.278, 8.632], [2.033, 3.89, 12.818], [0.444, 3.66, 5.824], [4.423, 2.023, 8.251], [1.805, 4.212, 6.556], [0.62, 0.262, 8.632], [6.231, 0.513, 11.659], [3.784, 10.035, 7.954], [9.432, 7.019, 6.333], [6.34, 7.835, 6.801], [4.377, 9.769, 12.726], [9.686, 4.794, 9.681], [6.688, 7.211, 9.871], [2.178, 6.465, 12.401], [8.34, 2.939, 5.226], [7.462, 1.465, 7.568], [10.164, 3.151, 12.069], [3.762, 0.607, 10.366], [0.536, 3.606, 13.372], [8.856, 5.392, 10.952], [3.098, 5.056, 12.519], [3.541, 6.37, 6.979], [8.438, 3.956, 7.31], [7.542, 10.382, 9.473], [2.795, 9.296, 5.656], [8.59, 2.819, 11.797], [5.598, 9.187, 6.236], [8.446, 9.606, 11.82], [0.24, 7.899, 5.79], [0.6, 9.612, 11.463], [7.399, 3.674, 19.555], [3.135, 3.678, 15.729], [2.542, 7.167, 17.403], [9.105, 7.194, 16.054], [7.398, 10.675, 19.556], [3.56, 1.92, 20.052], [8.42, 3.813, 15.781], [0.895, 7.169, 21.147], [7.442, 1.922, 21.512], [9.927, 7.171, 19.753], [9.926, 3.671, 19.755], [7.301, 3.77, 17.315], [2.19, 5.42, 21.523], [0.895, 3.669, 21.148], [1.163, 5.765, 17.004], [3.47, 8.987, 17.96], [8.16, 1.941, 17.851], [7.442, 5.422, 21.51], [6.15, 3.669, 21.142], [0.247, 3.445, 16.986], [8.812, 5.42, 20.04], [2.067, 3.821, 17.436], [4.381, 1.907, 15.78], [2.157, 10.543, 17.441], [-0.251, 1.92, 21.568], [8.44, 10.554, 15.757], [-0.072, 9.645, 14.412], [5.003, 1.919, 21.573], [5.159, 1.466, 14.017], [6.779, 9.836, 13.931], [0.896, 10.669, 21.148], [-0.252, 5.421, 21.569], [2.149, 7.173, 19.566], [6.31, 5.794, 16.644], [9.913, 5.128, 16.111], [8.604, 5.356, 17.935], [1.349, 0.618, 14.134], [9.925, 10.669, 19.757], [0.095, 4.841, 14.296], [2.24, 9.398, 11.609], [4.673, 10.67, 19.76], [6.149, 7.169, 21.141], [2.19, 1.923, 21.524], [5.002, 8.919, 21.573], [4.54, 5.24, 15.706], [8.812, 1.92, 20.04], [1.267, 8.614, 16.834], [2.147, 3.674, 19.565], [7.4, 7.174, 19.555], [7.534, 7.18, 17.382], [3.805, 7.091, 15.895], [2.19, 8.922, 21.522], [3.562, 8.919, 20.05], [8.734, 9.0, 17.966], [7.234, 10.564, 17.38], [5.002, 5.42, 21.573], [7.442, 8.921, 21.51], [5.483, 0.734, 16.863], [9.941, 9.144, 16.302], [8.657, 10.519, 13.588], [-0.252, 8.918, 21.57], [4.673, 3.67, 19.76], [6.37, 8.716, 17.085], [6.149, 10.668, 21.142], [8.813, 8.92, 20.04], [5.584, 3.44, 16.326], [3.072, 1.926, 17.794], [2.844, 0.423, 15.535], [4.674, 7.169, 19.758], [3.56, 5.419, 20.052], [2.147, 10.676, 19.566], [3.546, 5.333, 17.884], [2.292, 8.085, 9.366], [0.348, 0.464, 16.879], [4.709, 8.84, 16.404], [3.708, 7.964, 11.876], [4.209, 5.26, 13.676], [9.656, 1.992, 16.492]]}, "run_times": ["melt and quench of 2 cells with the learned potential PET-MAD, 64 runs (150 atoms): 2,123 to 4,184 s each on 4 vCPUs (AMD EPYC, Intel Xeon).", "r²SCAN relaxation, 127 runs (150 atoms): 63 to 584 s each on 16 vCPUs (AMD EPYC, Intel Xeon).", "HSE06 single point, 4 runs (150 atoms): 293 to 664 s each on 16 vCPUs (AMD EPYC)."]}